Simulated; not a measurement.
{"formula": "Zr2PdZn", "space_group": "P4/mmm", "property": "electric field gradients and quadrupole couplings", "method": {"name": "r²SCAN", "program": "our DFT code", "known_error": "In our tests on 74 crystals, 83 quadrupole couplings of various elements lay typically 10% from the measured ones, and within 25% four times in five, though small ones can be far off."}, "notes": ["The gradients are for atoms at rest. Vzz is the tensor's principal value of largest size. A coupling is the size of eQVzz/h, for the isotope's tabulated quadrupole moment Q (Stone, IAEA, INDC(NDS)-0833, 2021).", "The gradient at Pd is what is left of large parts that cancel. In our repeats of gradients over 0.3 × 10²¹ V/m² that passed our other checks, our DFT code's and VASP's sizes differed by over a quarter at 3 of 36 sites of Pd and 12 of 55 of Pt."], "caution": "Some of these results are doubtful; see the notes after them.", "values": {"sites": {"Zr": {"Vzz_1e21_V_per_m2": -0.9, "asymmetry": 0.0, "isotope": "91Zr", "quadrupole_coupling_size_MHz": 3.82, "highest_NQR_line_MHz": 1.15}, "Pd": {"Vzz_1e21_V_per_m2": -7.67, "asymmetry": 0.0, "isotope": "105Pd", "quadrupole_coupling_size_MHz": 122, "highest_NQR_line_MHz": 36.7}, "Zn": {"Vzz_1e21_V_per_m2": 1.05, "asymmetry": 0.0, "Vzz_axis": "along c (towards a neighbouring Pd)", "isotope": "67Zn", "quadrupole_coupling_size_MHz": 3.09, "highest_NQR_line_MHz": 0.928}}}, "structure": {"cell": {"a": 3.391, "c": 6.413}, "sites": [["Zr", "2g", 0, 0, 0.2518], ["Pd", "1c", 0.5, 0.5, 0], ["Zn", "1d", 0.5, 0.5, 0.5]], "relaxed_in": "r²SCAN", "starting_structure": "a calculated one from the Alexandria database"}, "ground_state": {"method": "r²SCAN", "program": "our DFT code", "energy_above_hull_meV_per_atom": 59, "magnetic_order": "none"}, "notes_on_the_results": {"notes": ["At Zr and Pd, a coarser mesh of k-points may change the gradient by up to a quarter, or by 0.04 × 10²¹ V/m² where it is small."]}, "run_times": {"this_property": ["Our DFT code, r²SCAN single point with electric field gradients (4 atoms, 13,750 k-points): 16 s on 16 vCPUs (AMD EPYC).", "Our DFT code, r²SCAN single point with electric field gradients (4 atoms, 5,202 k-points): 25 s on 4 vCPUs (AMD EPYC).", "Together these used 5.9 vCPU-minutes."]}}